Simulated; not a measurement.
{"formula": "BaCa2Ga4", "space_group": "Immm", "property": "relaxed structure and formation energy", "method": {"name": "r²SCAN", "program": "dft", "known_error": "On alloys and other crystals with few anions or none in our tests, it missed measured formation enthalpies by 0.05 eV per atom and volumes by 1.5% on average. Its competing phases and elements may have used any of our builds. Put on one zero, their energies agreed within 0.13 meV per atom in nine of ten, but about one magnetic run in fifty ended in another state."}, "notes": ["A learned potential took the relaxation's first steps, and DFT finished it. No distortion of lower symmetry was looked for, except any that an order of spins or orbitals brings, so the crystal may be unstable against one.", "The hull is built from a list of measured and predicted phases of these elements, in the same method. Most of those were relaxed by a learned potential and then loosely by DFT, which in a few left the potential's cell as it was.", "The states at the Fermi level are averaged over about 0.1 eV.", "A label such as Ga1 counts that element's sites, in the structure's order.", "The formation energy is relative to bcc Ba, fcc Ca and α-Ga.", "Our list of phases has no other structure of this formula, so none was compared."], "structure": {"cell": {"a": 4.34, "b": 4.779, "c": 18.69}, "sites": [["Ba", "2a", 0, 0, 0], ["Ca", "4j", 0.5, 0, 0.1869], ["Ga", "4i", 0, 0, 0.4278], ["Ga", "4j", 0.5, 0, 0.3587]], "relaxed_in": "r²SCAN", "before_relaxation": {"source": "a calculated one from the Alexandria database", "space_group": "Immm", "cell": {"a": 4.312, "b": 4.833, "c": 18.94}, "sites": [["Ba", "2a", 0, 0, 0], ["Ca", "4j", 0.5, 0, 0.1869], ["Ga", "4i", 0, 0, 0.4301], ["Ga", "4j", 0.5, 0, 0.3559]]}}, "values": {"formation_energy_eV_per_atom": -0.517, "energy_above_hull_meV_per_atom": 35, "cohesive_energy_eV_per_atom": 3.03, "band_gap_eV": 0.0, "states_at_fermi_level_per_eV_per_atom": 0.61, "unenhanced_sommerfeld_coefficient_mJ_per_K2_per_mol_of_atoms": 1.44, "density_g_per_cm3": 4.25, "volume_Å3_per_atom": 27.69, "magnetic_order": "none", "dimensions_of_bonding": 3, "is_polar": false, "nearest_neighbours_Å": {"Ga–Ga": 2.53, "Ca–Ga": 3.21, "Ba–Ga": 3.5}, "neighbours": {"Ba": "12 Ga (8 at 3.50 and 4 at 3.56 Å) and 4 Ca at 4.11 Å", "Ca": "7 Ga (3 at 3.21 and 4 at 3.34 Å), 4 Ca at 4.00 Å and 2 Ba at 4.11 Å", "Ga1": "3 Ga (2 at 2.53 and 1 at 2.70 Å), 2 Ca at 3.21 Å and 4 Ba at 3.50 Å", "Ga2": "2 Ga at 2.53 Å (118° apart), 5 Ca (1 at 3.21 and 4 at 3.34 Å) and 2 Ba at 3.56 Å"}, "lowest_mixture_of_other_formulas": [{"formula": "CaGa", "space_group": "Cmcm", "share_of_atoms": 0.571, "formation_energy_eV_per_atom": -0.534, "structure_is_from": "the Materials Project"}, {"formula": "BaGa2", "space_group": "P6/mmm", "share_of_atoms": 0.429, "formation_energy_eV_per_atom": -0.577, "structure_is_from": "the Materials Project"}], "energy_above_that_mixture_meV_per_atom": 35}, "notes_on_the_results": {"notes": ["No moments survive from a start with parallel spins. The first, coarse run had moments, which died in the relaxation."]}, "run_times": {"relaxation_and_ground_state": ["The learned potential PET-MAD, first guess at the structure, which DFT may not use (7 atoms): 10 s on 4 vCPUs (Intel Xeon).", "r²SCAN single point, 4 runs (7 atoms): from 7 s (160 k-points, light settings) to 21 s (512 k-points) on 4 vCPUs (AMD EPYC), summing to 62 s.", "r²SCAN relaxation, 2 runs (7 atoms): 12 s (512 k-points, 4 steps) and 15 s (200 k-points, spin-polarised, 6 steps) on 16 vCPUs (AMD EPYC).", "r²SCAN single point with band energies (7 atoms, 243 k-points, bands at 220 k-points): 9 s on 16 vCPUs (AMD EPYC).", "Together these used 14 vCPU-minutes."]}}